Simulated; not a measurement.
{"property": "binding energies and charge levels of a defect pair", "host": "bulk 2H-MoS₂", "formula": "MoS2", "space_group": "P6_3/mmc", "defect": "F on a site of S next to Ta on a site of Mo", "symbol": "F_S–Ta_Mo", "method": "The defects' values and the gaps are calculated by DFT, and not measured. The main ones are the hybrid HSE06's, with r²SCAN's beside them where those were obtained. The program is the DFT code (and for some runs version 0.2.0), a plane-wave PAW code, at 420 eV, with one mean-value k-point in each supercell. In every functional the cell is held at the measured lattice, and the host's sites and the distances between them are r²SCAN's. At each charge r²SCAN relaxed many starts in the small cell (sites, bonds made or broken, spins and random moves), and the best of those in the main cell. HSE06 then relaxed the best few at the charges that might be stable, with further starts where a carrier might settle on one atom. Charged cells have Kumagai and Oba's correction (Phys. Rev. B 89, 195205), by our own code, with the static permittivity. Band edges are the perfect crystal's in the same functional, a hybrid's from a coarse mesh plus r²SCAN's change to a fine one, and they aren't shifted to the measured gap. As a check of the size, r²SCAN's lowest structures were relaxed again in the large cell. There is no spin–orbit coupling, dispersion term or vibrational energy. Each run's spin is collinear and fixed. Open shells with no net spin were tried only on dangling bonds in a covalent crystal, or where some moments had turned over by themselves. Holes on separate anions were mostly tried only with parallel spins, so their net spin is undecided.", "known_error": "Against 60 measured levels of pairs, most of them in Si and none a deep one in an oxide, this method's HSE06 missed by 0.09 eV on average and by at most 0.42, so close levels or spins may be in the wrong order, and 14 of the 60 came out metastable or at or beyond a band's edge. Against 18 measured binding energies HSE06 missed by 0.21 eV on average and by at most 0.74, nearly always binding too strongly. Other functionals' values weren't checked against measurements. Levels in wide-gap oxides and nitrides are probably less sure, since they move with the share of exact exchange. The large cell moved about 95% of r²SCAN's levels and bindings by 0.09 eV or less, though it tends to move a layered host's further. Searching 61 defects again, with three times the random moves, found a lower state in HSE06 for 5 of them, by 0.2 to 0.5 eV, and at 7 of 183 stable charges.", "definitions": "The two parts are nearest neighbours of their kinds of site, and an interstitial lies beside its partner or on an atom beside it. A binding energy is the separate parts' energy less the pair's, so it's positive where they attract. At a fixed charge the parts share it in the cheapest way that their counted states allow, which may leave a hole (h⁺) or an electron (e⁻) to the crystal. At a given Fermi level each has its own stable charge, and electrons come and go at that level. A neutral defect is the lowest of its neutral state and its charged ones with their carriers given to the crystal, at the band's edge or self-trapped. Each charge has the lowest sites, shape and spin that were found for it, so a level may join states on unlike sites. Levels are thermodynamic. Stable charges, structures and unlabelled values are HSE06's. A level at or just beyond an edge is of a localised state, and may lie inside the real gap, above all where HSE06's is too narrow. Another functional's values are for the same charges, from its own valence band, and may lie outside its own gap. They're left out where no such state was obtained in it, or its lowest isn't counted. A state isn't counted if a carrier has over 30% of its weight spread on the far half of the atoms, so shallow, hydrogen-like levels are missing, and such a donor or acceptor shows as charged across the gap. Nor is one in which the host breaks down at an extreme charge, by joining its anions with more holes than the parts bring or by further atoms leaving their sites, though most that have a milder charge's shape do count, as do most pairs with v_O at +2. Such states weren't searched in full. A state's energy is its cell's less the perfect cell's, with its electrons exchanged at the valence band's top and no reservoir for its atoms. Its nearest atoms are in Å from its middle. An atom's moment is the spin in its share of the cell, which can be a neighbour's dangling bond's. A small v is a vacancy.", "notes_with_values_in_HSE06_unless_they_name_another_method": ["Some of these results are doubtful; see the notes after them."], "band_gap_eV": {"HSE06": 1.44, "r2SCAN": 1.0}, "binding_energies": {"at_fixed_charge": [{"reaction": "F_S(+1) + Ta_Mo(-1) → F_S–Ta_Mo(0)", "binding_eV": {"HSE06": 0.83, "r2SCAN": 0.77, "r2SCAN_in_the_large_cell": 0.71}}, {"reaction": "F_S(0) + Ta_Mo(-1) → F_S–Ta_Mo(-1)", "binding_eV": {"HSE06": 0.36, "r2SCAN": 0.32, "r2SCAN_in_the_large_cell": 0.33}}], "by_fermi_level_in_HSE06": [{"fermi_level": "the valence band's top", "reaction": "F_S(+1) + Ta_Mo(-1) → F_S–Ta_Mo(0)", "binding_eV": {"HSE06": 0.83}}, {"fermi_level": "mid-gap", "reaction": "F_S(0) + Ta_Mo(-1) → F_S–Ta_Mo(0) + e⁻", "binding_eV": {"HSE06": 0.67}}, {"fermi_level": "the conduction band's bottom", "reaction": "F_S(-1) + Ta_Mo(-1) → F_S–Ta_Mo(-1) + e⁻", "binding_eV": {"HSE06": 0.29}}], "between_neutral_defects_in_HSE06": {"binding_eV": {"HSE06": 1.39}, "with_their_carriers_in_the_crystal": ["Ta_Mo(-1)"]}, "further_apart_in_r2SCAN": {"charge": 0, "about": "Some pairings beyond nearest neighbours, on the nearest pair's kinds of site, each relaxed once at its spin, with no search. A negative energy means that it's bound more strongly.", "pairings": [{"sites_apart_Å": 3.98, "energy_above_the_nearest_pair_eV": {"r2SCAN": 0.35}}, {"sites_apart_Å": 4.61, "energy_above_the_nearest_pair_eV": {"r2SCAN": 0.61}}, {"sites_apart_Å": 5.08, "energy_above_the_nearest_pair_eV": {"r2SCAN": 0.35}}, {"sites_apart_Å": 5.08, "energy_above_the_nearest_pair_eV": {"r2SCAN": 0.36}}, {"sites_apart_Å": 5.08, "energy_above_the_nearest_pair_eV": {"r2SCAN": 0.37}}]}}, "stable_charges_in_HSE06": [0, -1], "charge_transition_levels": [{"transition": "(0/-1)", "above_valence_band_eV": {"HSE06": 1.03, "r2SCAN": 0.88, "r2SCAN_in_the_large_cell": 0.85}, "below_conduction_band_in_HSE06_eV": 0.41}], "parts_alone": {"F_S": {"stable_charges_in_HSE06": [1, 0, -1], "charge_transition_levels": [{"transition": "(+1/0)", "above_valence_band_eV": {"HSE06": 0.56, "r2SCAN": 0.44, "r2SCAN_in_the_large_cell": 0.47}, "below_conduction_band_in_HSE06_eV": 0.88}, {"transition": "(0/-1)", "above_valence_band_eV": {"HSE06": 1.36, "r2SCAN": 1.05, "r2SCAN_in_the_large_cell": 1.04}, "below_conduction_band_in_HSE06_eV": 0.07}]}, "Ta_Mo": {"stable_charges_in_HSE06": [-1], "charge_transition_levels": []}}, "states": [{"method": "HSE06", "charge": 0, "stable_for_fermi_levels_eV": [0.0, 1.03], "net_spin_μB": 0, "structure": "One Ta lies on a 6-fold site of Mo, with 1 F at 2.18 Å and 5 S at 2.41 to 2.42 Å. One F lies 0.35 Å from a 3-fold site of S, with 1 Ta at 2.18 Å, 2 Mo at 2.22 Å and 1 S at 2.78 Å. Those two atoms are 2.18 Å apart.", "energy_eV": {"HSE06": -4879.934}, "of_which_Kumagai_Oba_correction_eV": 0, "nearest_atoms": ["Ta 0.78 0.45 0.61", "F -0.78 -0.45 -0.61", "Mo -0.80 -2.30 0.61", "Mo -2.39 0.46 0.61", "S 0.80 2.31 2.15", "S 2.40 -0.46 2.15", "S -0.82 -0.48 2.16", "S 0.77 2.29 -0.97", "S 2.37 -0.48 -0.96", "S 0.77 -3.19 -0.94", "S -2.38 2.26 -0.94", "S -3.94 -0.46 -0.95", "S -2.36 -3.18 -0.95", "Mo -0.82 3.19 0.59", "Mo 2.36 -2.30 0.60", "Mo 2.38 3.21 0.57", "Mo 3.97 0.46 0.57"]}, {"method": "HSE06", "charge": -1, "stable_for_fermi_levels_eV": [1.03, 1.44], "net_spin_μB": 1, "structure": "One Ta lies on a 6-fold site of Mo, with 1 F at 2.12 Å and 5 S at 2.42 to 2.43 Å. One F lies 0.39 Å from a 3-fold site of S, with 1 Ta at 2.12 Å and 2 Mo at 2.15 to 2.69 Å. Those two atoms are 2.12 Å apart. Its largest moments, in μB, are 0.86 on Mo.", "energy_eV": {"HSE06": -4878.904}, "of_which_Kumagai_Oba_correction_eV": 0.186, "nearest_atoms": ["Ta 0.78 0.30 0.65", "F -0.78 -0.30 -0.65", "Mo -2.36 0.32 0.67", "S 0.81 2.14 2.22", "S 2.39 -0.64 -0.90", "S -0.81 -0.64 2.21", "S 0.79 2.17 -0.89", "S 2.40 -0.61 2.21", "Mo -0.78 -2.56 0.81", "S -2.37 2.14 -0.87", "S -3.92 -0.62 -0.87", "Mo -0.81 3.06 0.68", "Mo 2.40 3.06 0.66", "Mo 2.38 -2.46 0.68", "Mo 3.98 0.30 0.65"]}, {"method": "HSE06", "charge": -2, "stable_for_fermi_levels_eV": null, "net_spin_μB": 0, "structure": "One Ta lies on a 6-fold site of Mo, with 1 F at 2.10 Å, 5 S at 2.42 to 2.44 Å and 1 Mo at 3.10 Å. One F lies 0.49 Å from a 3-fold site of S, with 1 Ta at 2.10 Å and 1 Mo at 2.16 Å. Those two atoms are 2.10 Å apart.", "energy_eV": {"HSE06": -4877.036}, "of_which_Kumagai_Oba_correction_eV": 0.642}], "search": {"charges_tried": [-4, -3, -2, -1, 0, 1, 2], "r2SCAN_relaxations_in_the_small_cell": 211, "r2SCAN_relaxations_in_the_main_cell": 17, "HSE06_relaxations": 3}, "host_crystal": {"lattice": "measured (Physical Review B 65, 0921051, 2002), with the atoms relaxed in r²SCAN", "primitive_cell_Å": ["3.1690 0.0000 0.0000", "-1.5845 2.7444 0.0000", "0.0000 0.0000 12.3240"], "atoms_Å": ["Mo 0.0000 1.8296 3.0810", "Mo 1.5845 0.9148 9.2430", "S 0.0000 1.8296 7.6898", "S 1.5845 0.9148 4.6342", "S 1.5845 0.9148 1.5278", "S 0.0000 1.8296 10.7962"], "static_permittivity_in_r2SCAN_xx_yy_zz": [14.9, 14.9, 6.0], "supercells": {"small": {"atoms": 72, "nearest_image_Å": 11}, "main": {"atoms": 120, "nearest_image_Å": 12.7, "matrix": [[4, 0, 0], [0, -1, -1], [3, 5, 0]], "k_point": [0.23, 0.27, 0.25]}, "large": {"atoms": 240, "nearest_image_Å": 17.6}}}, "notes_on_the_results": {"notes_with_values_in_HSE06_unless_they_name_another_method": ["Ta_Mo(0) has a state whose carrier is too diffuse for this cell (32% of it is on the far half of the atoms), which isn't counted. As the cell gives it, it would be stable by up to 0.09 eV, so a level near that band may be missing."]}, "run_times": ["search of many r²SCAN relaxations, four at a time, in the small cell, 11 runs (72 atoms): 498 to 1,971 s each on 16 vCPUs (AMD EPYC).", "r²SCAN relaxation, in the main cell, 24 runs: 58 to 268 s each on 8 vCPUs (AMD EPYC, Intel Xeon).", "HSE06 band edges, in the primitive cell (6 atoms): 14 s on 32 vCPUs (AMD EPYC).", "r²SCAN band edges, in the primitive cell, 2 runs (6 atoms): 10 s each on 32 vCPUs (AMD EPYC).", "HSE06 relaxation, in the main cell, 4 runs: 6 to 14 s each on one H100.", "r²SCAN relaxation, in the large cell: 50 s on 32 vCPUs (AMD EPYC).", "r²SCAN relaxation, in the large cell, 2 runs: 6 to 8 s each on one H100."]}